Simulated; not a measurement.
{"formula": "Sc6FeGe2", "space_group": "P-62m", "property": "relaxed structure and formation energy", "method": {"name": "r²SCAN", "program": "dft", "known_error": "On magnetic metals in our tests, it missed measured formation enthalpies by 0.08 eV per atom and volumes by 2% on average. Its competing phases and elements may have used any of our builds. Put on one zero, their energies agreed within 0.13 meV per atom in nine of ten, but about one magnetic run in fifty ended in another state."}, "notes": ["A learned potential took the relaxation's first steps, and DFT finished it. No distortion of lower symmetry was looked for, except any that an order of spins or orbitals brings, so the crystal may be unstable against one.", "The hull is built from a list of measured and predicted phases of these elements, in the same method. Most of those were relaxed by a learned potential and then loosely by DFT, which in a few left the potential's cell as it was.", "In our tests the cohesive energies of 22 transition metals missed by 0.4 eV per atom on average, and a compound carries its elements' errors in proportion.", "The states at the Fermi level are averaged over about 0.1 eV.", "A label such as Sc1 counts that element's sites, in the structure's order.", "The formation energy is relative to hcp Sc (ferromagnetic in r²SCAN, unlike the real metal; the moments lower that metal by about 40 meV per Sc atom), ferromagnetic bcc Fe and diamond Ge.", "Our list of phases has no other structure of this formula, so none was compared.", "r²SCAN puts the magnetic metals Cr, Fe and Co too low in energy beside many of their compounds, so one that has been made can seem unstable, most of all where that element is among its competing phases. In our tests, the formation energies of CoSb, Co₂P, Zr₂Co, HfCo₂, FeGe, FeSi and Cr₃Si lay about 0.1 to 0.2 eV per atom above measured ones, but those of Pt's alloys with Cr or Fe (CrPt₃, FePt, FePt₃ and Fe₃Pt) lay about as far below.", "r²SCAN can give a metal moments that are too large, or that the real one lacks, and can choose the wrong order."], "values": {"formation_energy_eV_per_atom": -0.533, "energy_above_hull_meV_per_atom": 39, "cohesive_energy_eV_per_atom": 4.6, "band_gap_eV": 0.0, "states_at_fermi_level_per_eV_per_atom": 0.38, "unenhanced_sommerfeld_coefficient_mJ_per_K2_per_mol_of_atoms": 0.89, "density_g_per_cm3": 4.27, "volume_Å3_per_atom": 20.36, "magnetic_order": "ferrimagnetic", "kind_of_order_is_decided_in_this_method": true, "net_moment_μB_per_formula_unit": 0.99, "dimensions_of_bonding": 3, "is_polar": false, "nearest_neighbours_Å": {"Sc–Fe": 2.67, "Sc–Ge": 2.81}, "neighbours": {"Sc1": "4 Ge at 2.97 Å, 1 Fe at 3.00 Å and 6 Sc (2 at 3.19 and 4 at 3.29 Å)", "Sc2": "2 Fe at 2.67 Å, 2 Ge at 2.81 Å and 8 Sc (2 at 3.09, 2 at 3.19 and 4 at 3.29 Å)", "Fe": "9 Sc (6 at 2.67 and 3 at 3.00 Å) [tricapped trigonal prism]", "Ge": "9 Sc (3 at 2.81 and 6 at 2.97 Å) [tricapped trigonal prism]"}, "shortest_distances_of_other_pairs_Å": {"Fe–Fe": 3.98, "Ge–Ge": 3.98}, "lowest_mixture_of_other_formulas": [{"formula": "Sc5Ge3", "space_group": "P6_3/mcm", "share_of_atoms": 0.593, "formation_energy_eV_per_atom": -0.919, "structure_is_from": "the Materials Project"}, {"formula": "Sc", "share_of_atoms": 0.241}, {"formula": "ScFe2", "space_group": "Fd-3m", "share_of_atoms": 0.167, "formation_energy_eV_per_atom": -0.164, "structure_is_from": "the Materials Project"}], "energy_above_that_mixture_meV_per_atom": 39}, "structure": {"cell": {"a": 7.29, "c": 3.98}, "sites": [["Sc", "3f", 0.4121, 0, 0], ["Sc", "3g", 0.755, 0, 0.5], ["Fe", "1a", 0, 0, 0], ["Ge", "2d", "1/3", "2/3", 0.5]], "relaxed_in": "r²SCAN", "before_relaxation": {"source": "a calculated one from the Alexandria database", "space_group": "P-62m", "cell": {"a": 7.265, "c": 3.958}, "sites": [["Sc", "3f", 0.4071, 0, 0], ["Sc", "3g", 0.7568, 0, 0.5], ["Fe", "1a", 0, 0, 0], ["Ge", "2d", "1/3", "2/3", 0.5]]}}, "notes_on_the_results": {"notes": ["The relaxed crystal is itself among the listed phases, one from Alexandria."]}, "run_times": {"relaxation_and_ground_state": ["The learned potential PET-OMat, first guess at the structure, which DFT may not use (9 atoms): 8 s on 4 vCPUs (AMD EPYC).", "r²SCAN single point, 5 runs (9 atoms): from 14 s (360 k-points, light settings) to 49 s (637 k-points, spin-polarised) on 4 vCPUs (AMD EPYC), summing to 2.4 min.", "r²SCAN single point, 6 runs (spin-polarised): from 17 s (18 atoms, 180 k-points, light settings) to 1.8 min (36 atoms, 132 k-points) on 16 vCPUs (AMD EPYC), summing to 4.7 min.", "r²SCAN relaxation, 4 runs (spin-polarised): from 17 s (9 atoms, 250 k-points, 5 steps) to 77 s (36 atoms, 56 k-points, 4 steps) on 16 vCPUs (AMD EPYC), summing to 3.3 min.", "r²SCAN single point (9 atoms, 360 k-points, spin-polarised, light settings): 71 s on 4 vCPUs (AMD EPYC).", "r²SCAN single point with band energies (9 atoms, 637 k-points, bands at 128 k-points, spin-polarised): 22 s on 16 vCPUs (AMD EPYC).", "Together these used 2.5 vCPU-hours."]}}